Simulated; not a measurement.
{"formula": "Na2MnU2(C2O4)6·4H2O", "space_group": "P-1", "property": "band gap", "method": {"name": "HSE06, without phonons or spin–orbit coupling", "program": "dft", "known_error": "We have no test on such magnets, and in our tests on four magnetic dioxides of actinides HSE06 missed the measured gap by 0.3 eV on average."}, "notes": ["Excitations within a partly filled d shell can absorb light far below this gap.", "Spin–orbit coupling, which is left out, splits a partly filled f shell, and may change this gap markedly.", "Coordinates of k are in the reciprocal axes of the conventional cell.", "The remaining notes are on the crystal's structure and ground state.", "The ground state's moments on uranium are the spins alone, without the orbital moments that spin–orbit coupling brings. The real moments on uranium, and their order, may be quite different, or they may vanish.", "r²SCAN+U can choose the wrong magnetic order, or give one to a crystal that really has none."], "caution": "The crystal's structure or ground state is in some doubt; see the notes after the results.", "structure": {"cell": {"a": 6.466, "b": 7.861, "c": 12.796, "alpha": 75.73, "beta": 85.05, "gamma": 68.97}, "sites": [["Na", "2i", 0.2492, 0.8357, 0.2874], ["Mn", "1a", 0, 0, 0], ["U", "2i", 0.265, 0.3375, 0.3033], ["H", "2i", 0.1701, 0.2038, 0.8168], ["H", "2i", 0.2517, -0.0062, 0.8066], ["H", "2i", 0.3357, 0.0509, 0.1007], ["H", "2i", 0.4328, 0.8481, 0.0772], ["C", "2i", 0.0267, 0.5901, 0.4787], ["C", "2i", 0.1895, 0.7516, 0.7256], ["C", "2i", 0.202, 0.5845, 0.057], ["C", "2i", 0.2814, 0.5457, 0.72], ["C", "2i", 0.3081, 0.3822, 0.0418], ["C", "2i", 0.4729, 0.9317, 0.4744], ["O", "2i", 0.0167, 0.171, 0.2723], ["O", "2i", 0.0412, 0.2873, 0.4682], ["O", "2i", 0.1368, 0.5987, 0.3928], ["O", "2i", 0.1395, 0.7175, 0.9773], ["O", "2i", 0.1432, 0.466, 0.7253], ["O", "2i", 0.1947, 0.0761, 0.8567], ["O", "2i", 0.1871, 0.5971, 0.1544], ["O", "2i", 0.299, 0.9405, 0.0999], ["O", "2i", 0.3329, 0.2582, 0.131], ["O", "2i", 0.3299, 0.827, 0.7283], ["O", "2i", 0.36, 0.3528, 0.9517], ["O", "2i", 0.3855, -0.001, 0.3819], ["O", "2i", 0.4822, 0.2329, 0.4728], ["O", "2i", 0.4872, 0.4745, 0.7109]], "relaxed_in": "r²SCAN+U (U = 1.7 eV on Mn and 1 eV on uranium)", "starting_structure": "a measured one from the Crystallography Open Database"}, "values": {"band_gap_eV": 3.09, "gap_type": "direct", "valence_top_at": "zone-boundary point k = (0.5, 0.5, 0.5)", "conduction_bottom_at": "zone-boundary point k = (0.5, 0.5, 0.5)", "least_direct_gap_eV": 3.09, "band_gap_with_spin_orbit_eV": null, "sizes_of_the_largest_moments_within_atomic_spheres_μB": {"Mn": 4.3, "U": 1.75}}, "ground_state": {"method": "r²SCAN+U", "program": "dft", "energy_above_hull_meV_per_atom": 46, "band_gap_eV": 1.59, "band_gap_with_spin_orbit_eV": 1.55, "magnetic_order": "ferromagnetic", "kind_of_order_is_decided_in_this_method": false}, "notes_on_the_results": {"notes": ["Both edges belong to the majority spin.", "The valence bands are as high at the zone-boundary point k = (0, 0.5, 0.5), to within 0.01 eV.", "The conduction bands are as low at the zone-boundary point k = (0.5, 0.5, 0), to within 0.01 eV.", "HSE06 with spin–orbit coupling isn't set up here for magnets. The change that the coupling makes in r²SCAN+U would leave a gap of 3.05 eV, but what it does to this partly filled shell there needn't hold in HSE06.", "The remaining notes are on the crystal's structure and ground state.", "The magnetic order is undecided, since the lowest states are too close to rank with confidence."]}, "run_times": {"this_property": ["HSE06 single point with band energies, 2 runs (53 atoms, 18 k-points, bands at 7 k-points, spin-polarised): 18 to 21 min each on 32 vCPUs (AMD EPYC).", "PBEsol+U single point, 2 runs (53 atoms, 6 k-points, spin-polarised): 39 s to 1.9 min each on 4 vCPUs (AMD EPYC).", "PBEsol+U search for the lowest filling of the orbitals (53 atoms, 6 k-points, spin-polarised, light settings): 3.9 min on 4 vCPUs (AMD EPYC).", "Together these used 21 vCPU-hours."]}}